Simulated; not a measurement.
{"formula": "ScPdZn", "space_group": "Cmcm", "property": "vacancy", "of": {"defect": "Sc vacancy", "ends_as": "Zn on Sc's site beside a vacancy of Zn", "charge": 0}, "method": {"name": "r²SCAN supercell, relaxed in a fixed cell", "program": "dft", "known_error": "In 25 pure metals the vacancy's energy was 0.3 eV from the measured one on average and up to 1.1 eV off; no alloy or metallic compound was checked, and of magnetic compounds only two oxides, whose O vacancies were 0.3 and 0.9 eV too high."}, "notes": ["It is in a supercell of 48 atoms that repeats every 10.0 Å.", "In the compound the chemical potential of Sc is at most its element's, and wherever it is lower, the vacancy costs less by as much."], "caution": "The crystal's structure or ground state is in some doubt; see the notes after the results.", "values": {"formation_energy_with_its_atom_put_in_its_element_eV": 2.78, "the_same_with_no_atom_moved_eV": 3.21, "element_as": "hcp Sc (space group P6_3/mmc, ferromagnetic in r²SCAN, unlike the real metal; the moments lower that metal by about 40 meV per Sc atom)", "change_of_net_moment_muB": 0.0}, "structure": {"cell": {"a": 4.286, "b": 9.104, "c": 5.243}, "sites": [["Sc", "4c", 0, 0.2929, 0.25], ["Pd", "4c", 0, 0.5961, 0.25], ["Zn", "4a", 0, 0, 0]], "relaxed_in": "r²SCAN", "starting_structure": "a calculated one from the Materials Project"}, "ground_state": {"method": "r²SCAN", "program": "dft", "energy_above_hull_meV_per_atom": 0, "magnetic_order": "none"}, "notes_on_the_results": {"notes": ["Relaxing moves the nearest atoms: 5 Pd by 0.04 Å inwards on average; 6 Zn by between 2.88 Å inwards and 0.02 Å outwards. One Zn atom moves into the empty site and leaves its own, so the defect is an antisite beside a vacancy of Zn. The distances that shorten by 0.4 Å or more, to under 3.6 Å, are 1 Pd–Zn from 5.58 to 2.75 Å, 1 Pd–Zn from 3.90 to 2.79 Å, 1 Pd–Zn from 5.38 to 2.83 Å, 2 Sc–Zn from 4.86 to 3.40 Å, 2 Zn–Zn from 5.03 to 3.19 Å and 2 Zn–Zn from 5.67 to 3.22 Å.", "A learned potential (PET-OMat) gave DFT its first guess, and found no other low minimum by pushing the atoms around this vacancy. The potential also relaxed nearby atoms of other elements into the empty site. Only its lowest result was a further starting structure for DFT, with one Zn moved in from 3.0 Å away. That led to the lowest form. A form with the site still empty could persist behind a barrier, which wasn't calculated. Such a search can miss a still lower form. Also relaxed: the same site from its first guess, 0.34 eV higher (its largest move is Pd's 0.12 Å).", "The remaining notes are on the crystal's structure and ground state.", "Learned potentials relaxed some other structures of this formula and put them higher, and DFT didn't calculate them, so one may still be lower."]}, "run_times": {"this_property": ["The learned potential PET-OMat, relaxations of a supercell with a vacancy (47 atoms, 1 defect position): 22 s on 16 vCPUs (AMD EPYC).", "r²SCAN relaxation in a fixed cell (47 atoms, 3×3×3 k-mesh, 4 steps): 45 s on 16 vCPUs (Intel Xeon).", "r²SCAN single point, 5 runs: from 32 s (47 atoms, 3×3×3 k-mesh) to 5.6 min (47 atoms, 6×6×6 k-mesh) on 16 vCPUs (Intel Xeon), summing to 12 min.", "r²SCAN single point (6 atoms, 216 k-points): 18 s on 4 vCPUs (Intel Xeon).", "r²SCAN relaxation in a fixed cell, 2 runs (3×3×3 k-mesh, 4 steps): 3.8 min (47 atoms) and 4.0 min (48 atoms) on 4 vCPUs (Intel Xeon).", "r²SCAN single point, 2 runs (47 atoms, 3×3×3 k-mesh, spin-polarised): 3.6 to 9.0 min each on 4 vCPUs (Intel Xeon).", "r²SCAN single point (47 atoms, 6×6×6 k-mesh): 6.0 min on 16 vCPUs (Intel Xeon).", "Together these used 6.5 vCPU-hours.", "Its runs, timed or not, include those on the perfect crystal, but not any shared ones behind its element's energy.", "Besides those, the learned potential PET-OMat, relaxations with an atom of another element moved into the empty site: 4 min on 16 vCPUs (AMD EPYC), for 64 vacancies at once."]}}